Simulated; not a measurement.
{"formula": "Ti3PtGa2", "space_group": "P4/mmm", "property": "surface energy and work function", "of": {"face": "(1 0 0)", "termination": "half a plane of Ti, with PtGa2 at 1.41 Å beneath it as cut"}, "method": {"name": "r²SCAN on a slab", "program": "dft"}, "notes": ["The cut leaves half of one plane on each side, and a face that ends in a whole plane can have very different values.", "The slab is bare and stoichiometric. A learned potential (PET-OMat) chose its cut and starting positions, from which r²SCAN relaxed it.", "The values leave out spin–orbit coupling.", "The remaining notes are on the crystal's structure and ground state.", "r²SCAN can give a metal moments that are too large, or that the real one lacks, and can choose the wrong order."], "caution": "Some of these results are doubtful; see the notes after them.", "values": {"surface_energy_J_per_m2": null, "work_function_eV": null}, "structure": {"cell": {"a": 2.81, "c": 11.774}, "sites": [["Ti", "1a", 0, 0, 0], ["Ti", "2g", 0, 0, 0.336], ["Pt", "1d", 0.5, 0.5, 0.5], ["Ga", "2h", 0.5, 0.5, 0.1673]], "relaxed_in": "r²SCAN", "starting_structure": "a calculated one from the Alexandria database", "slab": {"atoms": 48, "thickness_A": 11.2, "surface_cell": {"a": 2.81, "b": 23.55, "gamma": 90.0}}}, "ground_state": {"method": "r²SCAN", "program": "dft", "energy_above_hull_meV_per_atom": 19, "magnetic_order": "antiferromagnetic"}, "notes_on_the_results": {"notes": ["The slab, or the cell that it's set against, may not have kept the crystal's state of spins and orbitals. So its figures are unreliable, and none is given as a value.", "The cut breaks 24.2 Ti–Ga (2.80 to 2.81 Å), 12.1 Ti–Pt (2.77 Å), 9.1 Ti–Ti (2.81 Å), 6.0 Ga–Ga (2.81 Å) and 3.0 Pt–Pt (2.81 Å) bonds per nm², for the two new faces together."], "on_the_method": {"known_error": "None applies, since it gives no value."}}, "run_times": {"this_property": ["The learned potential PET-OMat, first guess at the structure, which DFT may not use (12 atoms): 9 s on 4 vCPUs (Intel Xeon).", "The learned potential PET-OMat, screening and relaxations of candidate slabs, 3 runs (at most 96 atoms): from 40 s (1 face) to 3.2 min (12 faces) on 16 vCPUs, summing to 4.8 min.", "r²SCAN relaxation in a fixed cell, 6 runs (spin-polarised, cell with vacuum): from 37 s (12 atoms, 169 k-points, 4 steps) to 12 min (60 atoms, 26 k-points, 6 steps) on 16 vCPUs, summing to 33 min.", "r²SCAN single point, 9 runs (spin-polarised): from 16 s (12 atoms, 1,200 k-points) to 12 min (48 atoms, 60 k-points, cell with vacuum) on 16 vCPUs, summing to 42 min.", "Together these used 21 vCPU-hours.", "These runs were for 6 cuts of its faces together."]}}